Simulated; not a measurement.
{"series": "recombinative desorption, as the site changes (reaction: F* + H* → HF(g); crystal: 4H-SiC; face: (000-1) with bilayer steps; cover of the other sites: H)", "what_changes": "the site", "about": "These values are gathered from the members' own records, and the series may have further members that aren't given here. A pair of members is compared in the methods that have both. The methods disagree on it if two put it in opposite orders, each by more than any stated margin, and it's otherwise too close to tell if one is within that margin. Signs are counted likewise. A percentage is null where the mean size is within the margin. Agreement between methods doesn't show that they're right.", "quantities": [{"quantity": "the barrier from the lowest earlier minimum on the surface to the saddle, in eV", "methods_and_checks": [{"for": ["at an atom of a step's edge and a top atom bonded to it (Si–F and C–H)", "at two neighbouring atoms of a step's edge (Si–F and Si–H)"], "about": "Plane-wave PAW DFT on slabs in the DFT code, with no zero-point terms. A learned potential proposed the structures, r²SCAN+rVV10 converged them, and any other method is a single point on those. This sort of step missed our check against measurements. Against 6 measured barriers to the desorption of H₂ from Si, Ge and diamond, and of HCl and HBr from Ge, with zero-point terms added and the lowest of our mechanisms for each, r²SCAN+rVV10 was off by 0.33 eV on average (15% of their mean size), and too high in 4. On the same structures the error was 0.34 eV (15%) in HSE06-D3(BJ), 0.43 eV (19%) in rev-vdW-DF2, 0.49 eV (21%) in RPBE. Of 8 differences over 0.3 eV between those cases, r²SCAN+rVV10 had the right sign in 8, and was off by 0.63 eV (39%) on average. Most of the references rest on desorption peaks with an assumed prefactor, and are uncertain by about 15%. The largest misses, on diamond, are each for one mechanism. RPBE has no dispersion term, so can put a state that dispersion binds, as it does a large adsorbed molecule, far too high. The methods' agreement is therefore also counted without it."}, {"for": ["at an atom of a step's edge and the lower terrace's nearest (Si–F and C–H)"], "about": "Plane-wave PAW DFT on slabs in the DFT code, with no zero-point terms. A learned potential proposed the structures, r²SCAN+rVV10 converged them, and any other method is a single point on those. This sort of step missed our check against measurements. Against 6 measured barriers to the desorption of H₂ from Si, Ge and diamond, and of HCl and HBr from Ge, with zero-point terms added and the lowest of our mechanisms for each, r²SCAN+rVV10 was off by 0.33 eV on average (15% of their mean size), and too high in 4. On the same structures the error was 0.34 eV (15%) in HSE06-D3(BJ), 0.43 eV (19%) in rev-vdW-DF2, 0.49 eV (21%) in RPBE. Of 8 differences over 0.3 eV between those cases, r²SCAN+rVV10 had the right sign in 8, and was off by 0.63 eV (39%) on average. Most of the references rest on desorption peaks with an assumed prefactor, and are uncertain by about 15%. The largest misses, on diamond, are each for one mechanism. RPBE has no dispersion term, so can put a state that dispersion binds, as it does a large adsorbed molecule, far too high. The methods' agreement is therefore also counted without it. A value “on a cluster” is a hybrid's on the slab, corrected to the named method on a cluster that is cut from it, and so isn't independent of that hybrid's."}], "members": [{"member": "at an atom of a step's edge and a top atom bonded to it (Si–F and C–H)", "note": "Its own record lists a doubt. Its saddle is very loose, or another motion's.", "r²SCAN+rVV10": 4.13, "HSE06-D3(BJ)": 4.02, "rev-vdW-DF2": 3.85, "RPBE": 3.59, "ωB97M-V": 4.21}, {"member": "at an atom of a step's edge and the lower terrace's nearest (Si–F and C–H)", "note": "Its own record lists a doubt. Its saddle is very loose, or another motion's.", "r²SCAN+rVV10": 4.78, "HSE06-D3(BJ)": 4.77, "rev-vdW-DF2": 4.57, "RPBE": 4.53, "ωB97M-V on a cluster": 4.81}, {"member": "at two neighbouring atoms of a step's edge (Si–F and Si–H)", "note": "No saddle was found, and the barrier is unknown."}], "agreement": {"margin": 0.03, "all methods but RPBE and ωB97M-V on a cluster": {"on_each_member's_sign": {"agree": 2, "disagree": 0}, "on_each_pair's_order": {"agree": 1, "disagree": 0}}, "all methods": {"on_each_member's_sign": {"agree": 2, "disagree": 0}, "on_each_pair's_order": {"agree": 1, "disagree": 0}}, "HSE06-D3(BJ) against r²SCAN+rVV10": {"on_each_member's_sign": {"agree": 2, "disagree": 0}, "on_each_pair's_order": {"agree": 1, "disagree": 0}, "mean_difference": -0.06, "mean_absolute_difference_as_percent_of_the_mean_size": 1.3, "mean_absolute_difference_in_changes_between_members_as_percent_of_their_mean_size": 15.4}, "rev-vdW-DF2 against r²SCAN+rVV10": {"on_each_member's_sign": {"agree": 2, "disagree": 0}, "on_each_pair's_order": {"agree": 1, "disagree": 0}, "mean_difference": -0.245, "mean_absolute_difference_as_percent_of_the_mean_size": 5.5, "mean_absolute_difference_in_changes_between_members_as_percent_of_their_mean_size": 10.8}, "RPBE against r²SCAN+rVV10": {"on_each_member's_sign": {"agree": 2, "disagree": 0}, "on_each_pair's_order": {"agree": 1, "disagree": 0}, "mean_difference": -0.395, "mean_absolute_difference_as_percent_of_the_mean_size": 8.9, "mean_absolute_difference_in_changes_between_members_as_percent_of_their_mean_size": 44.6}}}, {"quantity": "the largest rise on the whole way from the reactants to the products, any desorption included, in eV", "methods_and_checks": [{"for": ["at an atom of a step's edge and a top atom bonded to it (Si–F and C–H)", "at two neighbouring atoms of a step's edge (Si–F and Si–H)"], "about": "Plane-wave PAW DFT on slabs in the DFT code, with no zero-point terms. A learned potential proposed the structures, r²SCAN+rVV10 converged them, and any other method is a single point on those. This sort of step missed our check against measurements. Against 6 measured barriers to the desorption of H₂ from Si, Ge and diamond, and of HCl and HBr from Ge, with zero-point terms added and the lowest of our mechanisms for each, r²SCAN+rVV10 was off by 0.33 eV on average (15% of their mean size), and too high in 4. On the same structures the error was 0.34 eV (15%) in HSE06-D3(BJ), 0.43 eV (19%) in rev-vdW-DF2, 0.49 eV (21%) in RPBE. Of 8 differences over 0.3 eV between those cases, r²SCAN+rVV10 had the right sign in 8, and was off by 0.63 eV (39%) on average. Most of the references rest on desorption peaks with an assumed prefactor, and are uncertain by about 15%. The largest misses, on diamond, are each for one mechanism. RPBE has no dispersion term, so can put a state that dispersion binds, as it does a large adsorbed molecule, far too high. The methods' agreement is therefore also counted without it."}, {"for": ["at an atom of a step's edge and the lower terrace's nearest (Si–F and C–H)"], "about": "Plane-wave PAW DFT on slabs in the DFT code, with no zero-point terms. A learned potential proposed the structures, r²SCAN+rVV10 converged them, and any other method is a single point on those. This sort of step missed our check against measurements. Against 6 measured barriers to the desorption of H₂ from Si, Ge and diamond, and of HCl and HBr from Ge, with zero-point terms added and the lowest of our mechanisms for each, r²SCAN+rVV10 was off by 0.33 eV on average (15% of their mean size), and too high in 4. On the same structures the error was 0.34 eV (15%) in HSE06-D3(BJ), 0.43 eV (19%) in rev-vdW-DF2, 0.49 eV (21%) in RPBE. Of 8 differences over 0.3 eV between those cases, r²SCAN+rVV10 had the right sign in 8, and was off by 0.63 eV (39%) on average. Most of the references rest on desorption peaks with an assumed prefactor, and are uncertain by about 15%. The largest misses, on diamond, are each for one mechanism. RPBE has no dispersion term, so can put a state that dispersion binds, as it does a large adsorbed molecule, far too high. The methods' agreement is therefore also counted without it. A value “on a cluster” is a hybrid's on the slab, corrected to the named method on a cluster that is cut from it, and so isn't independent of that hybrid's."}], "members": [{"member": "at an atom of a step's edge and a top atom bonded to it (Si–F and C–H)", "note": "Its own record lists a doubt.", "r²SCAN+rVV10": 4.45, "HSE06-D3(BJ)": 4.34, "rev-vdW-DF2": 4.16, "RPBE": 3.74, "ωB97M-V": 4.49}, {"member": "at an atom of a step's edge and the lower terrace's nearest (Si–F and C–H)", "note": "Its own record lists a doubt.", "r²SCAN+rVV10": 5.08, "HSE06-D3(BJ)": 5.11, "rev-vdW-DF2": 4.88, "RPBE": 4.53}, {"member": "at two neighbouring atoms of a step's edge (Si–F and Si–H)", "note": "No saddle was found, and the barrier is unknown."}], "agreement": {"margin": 0.03, "all methods but RPBE": {"on_each_member's_sign": {"agree": 2, "disagree": 0}, "on_each_pair's_order": {"agree": 1, "disagree": 0}}, "all methods": {"on_each_member's_sign": {"agree": 2, "disagree": 0}, "on_each_pair's_order": {"agree": 1, "disagree": 0}}, "HSE06-D3(BJ) against r²SCAN+rVV10": {"on_each_member's_sign": {"agree": 2, "disagree": 0}, "on_each_pair's_order": {"agree": 1, "disagree": 0}, "mean_difference": -0.04, "mean_absolute_difference_as_percent_of_the_mean_size": 1.5, "mean_absolute_difference_in_changes_between_members_as_percent_of_their_mean_size": 22.2}, "rev-vdW-DF2 against r²SCAN+rVV10": {"on_each_member's_sign": {"agree": 2, "disagree": 0}, "on_each_pair's_order": {"agree": 1, "disagree": 0}, "mean_difference": -0.245, "mean_absolute_difference_as_percent_of_the_mean_size": 5.1, "mean_absolute_difference_in_changes_between_members_as_percent_of_their_mean_size": 14.3}, "RPBE against r²SCAN+rVV10": {"on_each_member's_sign": {"agree": 2, "disagree": 0}, "on_each_pair's_order": {"agree": 1, "disagree": 0}, "mean_difference": -0.63, "mean_absolute_difference_as_percent_of_the_mean_size": 13.2, "mean_absolute_difference_in_changes_between_members_as_percent_of_their_mean_size": 25.4}}}, {"quantity": "the reaction energy, in eV", "methods_and_checks": [{"for": ["at an atom of a step's edge and a top atom bonded to it (Si–F and C–H)", "at two neighbouring atoms of a step's edge (Si–F and Si–H)"], "about": "Plane-wave PAW DFT on slabs in the DFT code, with no zero-point terms. A learned potential proposed the structures, r²SCAN+rVV10 converged them, and any other method is a single point on those. This sort of step missed our check against measurements. Against 6 measured barriers to the desorption of H₂ from Si, Ge and diamond, and of HCl and HBr from Ge, with zero-point terms added and the lowest of our mechanisms for each, r²SCAN+rVV10 was off by 0.33 eV on average (15% of their mean size), and too high in 4. On the same structures the error was 0.34 eV (15%) in HSE06-D3(BJ), 0.43 eV (19%) in rev-vdW-DF2, 0.49 eV (21%) in RPBE. Of 8 differences over 0.3 eV between those cases, r²SCAN+rVV10 had the right sign in 8, and was off by 0.63 eV (39%) on average. Most of the references rest on desorption peaks with an assumed prefactor, and are uncertain by about 15%. The largest misses, on diamond, are each for one mechanism. RPBE has no dispersion term, so can put a state that dispersion binds, as it does a large adsorbed molecule, far too high. The methods' agreement is therefore also counted without it."}, {"for": ["at an atom of a step's edge and the lower terrace's nearest (Si–F and C–H)"], "about": "Plane-wave PAW DFT on slabs in the DFT code, with no zero-point terms. A learned potential proposed the structures, r²SCAN+rVV10 converged them, and any other method is a single point on those. This sort of step missed our check against measurements. Against 6 measured barriers to the desorption of H₂ from Si, Ge and diamond, and of HCl and HBr from Ge, with zero-point terms added and the lowest of our mechanisms for each, r²SCAN+rVV10 was off by 0.33 eV on average (15% of their mean size), and too high in 4. On the same structures the error was 0.34 eV (15%) in HSE06-D3(BJ), 0.43 eV (19%) in rev-vdW-DF2, 0.49 eV (21%) in RPBE. Of 8 differences over 0.3 eV between those cases, r²SCAN+rVV10 had the right sign in 8, and was off by 0.63 eV (39%) on average. Most of the references rest on desorption peaks with an assumed prefactor, and are uncertain by about 15%. The largest misses, on diamond, are each for one mechanism. RPBE has no dispersion term, so can put a state that dispersion binds, as it does a large adsorbed molecule, far too high. The methods' agreement is therefore also counted without it. A value “on a cluster” is a hybrid's on the slab, corrected to the named method on a cluster that is cut from it, and so isn't independent of that hybrid's."}], "members": [{"member": "at an atom of a step's edge and a top atom bonded to it (Si–F and C–H)", "note": "Its own record lists a doubt.", "r²SCAN+rVV10": 4.45, "HSE06-D3(BJ)": 4.34, "rev-vdW-DF2": 4.16, "RPBE": 3.74, "ωB97M-V": 4.49}, {"member": "at an atom of a step's edge and the lower terrace's nearest (Si–F and C–H)", "note": "Its own record lists a doubt.", "r²SCAN+rVV10": 5.08, "HSE06-D3(BJ)": 5.11, "rev-vdW-DF2": 4.88, "RPBE": 4.45}, {"member": "at two neighbouring atoms of a step's edge (Si–F and Si–H)", "note": "Its own record lists a doubt. The program warned of one of its states in RPBE.", "r²SCAN+rVV10": 4.63, "HSE06-D3(BJ)": 4.62, "rev-vdW-DF2": 4.47, "RPBE": 4.0, "ωB97M-V": 5.06}], "agreement": {"margin": 0.03, "all methods but RPBE": {"on_each_member's_sign": {"agree": 3, "disagree": 0}, "on_each_pair's_order": {"agree": 3, "disagree": 0}}, "all methods": {"on_each_member's_sign": {"agree": 3, "disagree": 0}, "on_each_pair's_order": {"agree": 3, "disagree": 0}}, "HSE06-D3(BJ) against r²SCAN+rVV10": {"on_each_member's_sign": {"agree": 3, "disagree": 0}, "on_each_pair's_order": {"agree": 3, "disagree": 0}, "mean_difference": -0.03, "mean_absolute_difference_as_percent_of_the_mean_size": 1.1, "mean_absolute_difference_in_changes_between_members_as_percent_of_their_mean_size": 22.2}, "rev-vdW-DF2 against r²SCAN+rVV10": {"on_each_member's_sign": {"agree": 3, "disagree": 0}, "on_each_pair's_order": {"agree": 3, "disagree": 0}, "mean_difference": -0.217, "mean_absolute_difference_as_percent_of_the_mean_size": 4.6, "mean_absolute_difference_in_changes_between_members_as_percent_of_their_mean_size": 20.6}, "ωB97M-V against r²SCAN+rVV10": {"on_each_member's_sign": {"agree": 2, "disagree": 0}, "on_each_pair's_order": {"agree": 1, "disagree": 0}, "mean_difference": 0.235, "mean_absolute_difference_as_percent_of_the_mean_size": 5.2, "mean_absolute_difference_in_changes_between_members_as_percent_of_their_mean_size": 216.7}, "RPBE against r²SCAN+rVV10": {"on_each_member's_sign": {"agree": 3, "disagree": 0}, "on_each_pair's_order": {"agree": 3, "disagree": 0}, "mean_difference": -0.657, "mean_absolute_difference_as_percent_of_the_mean_size": 13.9, "mean_absolute_difference_in_changes_between_members_as_percent_of_their_mean_size": 12.7}}}]}